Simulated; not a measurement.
{"formula": "LaZnSbS", "space_group": "R-3m", "property": "surface energy and work function", "of": {"face": "(0 0 0 1)", "termination": "Zn, with Sb at 0.71 Å beneath it as cut"}, "method": {"name": "r²SCAN+rVV10 on a slab", "program": "dft", "known_error": "In our r²SCAN tests, work functions were 0.2 eV too low on average and up to 0.7 (37 faces of 16 crystals), and five elements' mean surface energies within 21% of measurement; compounds' are untested."}, "notes": ["The surface stress is rough: in our test on one face of a metal, it went from 0.8 to 1.9 N/m with the mesh and the thickness.", "The cut breaks 11.0 Zn–Sb (2.77 Å) bonds per nm², for the two new faces together.", "The slab is bare and stoichiometric. A learned potential (PET-OMat) chose its cut and starting positions, from which r²SCAN+rVV10 relaxed it. A reconstruction may have been missed, and no other thickness was tried.", "The values leave out spin–orbit coupling."], "caution": "Some of these results are doubtful; see the notes after them.", "structure": {"cell": {"a": 4.583, "c": 35.09}, "sites": [["La", "6c", 0, 0, 0.1125], ["Zn", "6c", 0, 0, 0.304], ["Sb", "6c", 0, 0, 0.383], ["S", "6c", 0, 0, 0.1965]], "relaxed_in": "r²SCAN+rVV10", "starting_structure": "a calculated one from the Alexandria database", "slab": {"atoms": 8, "thickness_A": 11.7, "surface_cell": {"a": 4.58, "b": 4.58, "gamma": 120.0}}}, "values": {"surface_energy_J_per_m2": 0.45, "work_function_eV": null, "tensile_surface_stress_averaged_over_directions_N_per_m": 0.3, "outer_atoms_move_out_from_slab_middle_A": {"Zn": -0.42}}, "ground_state": {"method": "r²SCAN+rVV10", "program": "dft", "energy_above_hull_meV_per_atom": 66, "magnetic_order": "none"}, "notes_on_the_results": {"notes": ["The crystal has next to no gap, but the slab has one of 1.14 eV, and its Fermi level is taken at the middle of that. So its levels are unreliable, and aren't given as values.", "The remaining notes are on the crystal's structure and ground state.", "The ground state's bands, in r²SCAN+rVV10, touch or overlap only slightly, and that functional can close a real gap."]}, "run_times": {"this_property": ["The learned potential PET-OMat, first guess at the structure, which DFT may not use (8 atoms): 8 s on 4 vCPUs (Intel Xeon).", "The learned potential PET-OMat, screening and relaxations of candidate slabs, 3 runs (at most 112 atoms): from 33 s (1 face) to 2.9 min (13 faces) on 16 vCPUs (Intel Xeon), summing to 5.0 min.", "r²SCAN+rVV10 relaxation in a fixed cell, 4 runs (cell with vacuum): from 13 s (8 atoms, 64 k-points, 5 steps) to 2.1 min (24 atoms, 32 k-points, 9 steps) on 16 vCPUs, summing to 4.6 min.", "r²SCAN+rVV10 single point (8 atoms, 144 k-points, cell with vacuum): 20 s on 4 vCPUs (Intel Xeon).", "r²SCAN+rVV10 single point, 6 runs: from 16 s (8 atoms, 864 k-points) to 91 s (24 atoms, 60 k-points, cell with vacuum) on 16 vCPUs, summing to 4.3 min.", "r²SCAN+rVV10 single point with band energies (8 atoms, 144 k-points, bands at 12 k-points, cell with vacuum): 33 s on 4 vCPUs (Intel Xeon).", "r²SCAN+rVV10 single point with band energies, 3 runs (24 atoms, 60 k-points, bands at 18 k-points, cell with vacuum): 42 to 66 s each on 16 vCPUs (AMD EPYC), summing to 2.8 min.", "Together these used 4.5 vCPU-hours.", "These runs were for 4 cuts of its faces together."]}}